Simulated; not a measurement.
{"formula": "Eu3Cu2Zn2P4", "space_group": "P-3m1", "property": "electric field gradients and quadrupole couplings", "method": {"name": "r²SCAN", "program": "our DFT code", "known_error": "In our tests on 74 crystals, none a known magnet or with a U, 83 quadrupole couplings lay typically 10% from the measured ones, but small ones can be far off, and in four salts with nearly degenerate d orbitals Fe's Mössbauer splittings were mostly 1.6 to 3 times too large."}, "notes": ["The gradients are for atoms at rest. Vzz is the tensor's principal value of largest size. A coupling is the size of eQVzz/h, for the isotope's tabulated quadrupole moment Q (Stone, IAEA, INDC(NDS)-0833, 2021). A site's number counts its element's sites in the structure's order.", "Spin–orbit coupling is left out, which can move the gradients at and beside Eu. In our tests it moved some heavy elements' by next to nothing, and Bi's in Bi₂Se₃ by over half.", "We haven't compared a gradient at Eu with measurement, so the known error doesn't cover it.", "The gradients are those of the magnetic state, whose order, uneven filling of the orbitals or slight distortion can give a site a gradient or an asymmetry that the structure's symmetry forbids. Where it makes a site's atoms differ, the largest is given. An NQR line leaves out the hyperfine field of that order, which would split it.", "The remaining notes are on the crystal's structure and ground state.", "r²SCAN puts Eu's filled 4f levels too high, which narrows the gap of a compound of divalent Eu or closes it, and its volume can be 5% too small.", "r²SCAN can choose the wrong magnetic order in a metal."], "caution": "The crystal's structure or ground state is in some doubt; see the notes after the results.", "values": {"sites": {"Eu1": {"Vzz_1e21_V_per_m2": -4.48, "asymmetry": 0.0, "isotope": "151Eu", "quadrupole_coupling_size_MHz": 97.8, "highest_NQR_line_MHz": 29.3}, "Eu2": {"Vzz_1e21_V_per_m2": -2.48, "asymmetry": 0.0, "isotope": "151Eu", "quadrupole_coupling_size_MHz": 54.1, "highest_NQR_line_MHz": 16.2}, "Cu": {"Vzz_1e21_V_per_m2": 9.21, "asymmetry": 0.0, "Vzz_axis": "along c", "isotope": "63Cu", "quadrupole_coupling_size_MHz": 49.0, "highest_NQR_line_MHz": 24.5}, "Zn": {"Vzz_1e21_V_per_m2": 1.21, "asymmetry": 0.0, "isotope": "67Zn", "quadrupole_coupling_size_MHz": 3.56, "highest_NQR_line_MHz": 1.07}, "P1": {"Vzz_1e21_V_per_m2": -0.78, "asymmetry": 0.0}, "P2": {"Vzz_1e21_V_per_m2": -2.07, "asymmetry": 0.0}}}, "structure": {"cell": {"a": 4.045, "c": 15.14}, "sites": [["Eu", "1a", 0, 0, 0], ["Eu", "2c", 0, 0, 0.2715], ["Cu", "2d", "1/3", "2/3", 0.1361], ["Zn", "2d", "1/3", "2/3", 0.5608], ["P", "2d", "1/3", "2/3", 0.3947], ["P", "2d", "1/3", "2/3", 0.8637]], "relaxed_in": "r²SCAN", "starting_structure": "a measured one from the Crystallography Open Database"}, "ground_state": {"method": "r²SCAN", "program": "our DFT code", "energy_above_hull_meV_per_atom": 0, "magnetic_order": "ferromagnetic", "kind_of_order_is_decided_in_this_method": false}, "repeats": [{"of": "a calculation of field gradients", "report": ["Electric field gradients at Cu, by VASP in r²SCAN, for the crystal at rest. Vzz is the tensor's principal value of largest size, in 10²¹ V/m², and η its asymmetry. C_Q is the size of eQVzz/h, for ⁶³Cu, which has spin 3/2 and Q = −220 mb. Every atom is held where it was in our DFT code's calculation of the field gradients.", "Cu: Vzz = +9.05 along c and η = 0, so ⁶³Cu has C_Q = 48.1 MHz and its NQR line at 24.1 MHz.", "Vzz at other sites: Eu1 −3.76, Eu2 −2.16, Zn +1.11, P1 −0.74, P2 −1.97.", "Spin–orbit coupling is left out, which can move the gradients at and beside Eu.", "In our tests in r²SCAN, gradients of over 10²¹ V/m² differed between the two codes by 2.5% in the median, and by 14% or more at one site in ten.", "The number of sites follows from the structure, which the repeat holds, so it isn't checked."]}], "notes_on_the_results": {"notes": ["By Löwdin's projections, Cu's d orbitals hold 9.71 electrons, and dxy + dx²−y² − (dxz + dyz)/2 − dz² is −0.03, with z along the axis of Vzz. These counts move charge from anions to cations, so they compare only between sites with like neighbours, and to about 0.03 electron. A positive imbalance makes Vzz more positive, but uneven p orbitals, which aren't counted, often outweigh it.", "At Eu1, Eu2, Zn, P1 and P2, a coarser mesh of k-points may change the gradient by up to a quarter, or by 0.04 × 10²¹ V/m² where it is small.", "The remaining notes are on the crystal's structure and ground state.", "Its volume ends 5% smaller than in the measured structure from which it began, which is beyond the usual error.", "The magnetic order is undecided, since the lowest states are too close to rank with confidence."]}, "run_times": {"this_property": ["Our DFT code, r²SCAN single point with electric field gradients, 2 runs (11 atoms, spin-polarised): 37 s (576 k-points) and 63 s (1,215 k-points) on 16 vCPUs (AMD EPYC).", "Our DFT code, r²SCAN single point (11 atoms, 576 k-points, spin-polarised): 43 s on 16 vCPUs (AMD EPYC).", "Together these used 38 vCPU-minutes."]}}